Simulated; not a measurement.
{"formula": "ZnIn2Se2S2", "space_group": "P1", "property": "Seebeck coefficient against doping and temperature", "of": {"carriers": "holes"}, "method": {"name": "Boltzmann equation at a constant relaxation time, on HSE06's bands with spin–orbit coupling, as our own script fitted them to its levels and r²SCAN's", "program": "The DFT code and BoltzTraP2 26.3.1", "known_error": "In our only tests with gaps over 1 eV in r²SCAN, on three oxides and TiCoSb, whose gaps reach 2.2 eV, it fell short of all 14 measured coefficients, typically by a third."}, "notes": ["BoltzTraP2 interpolated the bands from 536 k-points that symmetry leaves distinct, and misses further points near the edges by about 1 meV.", "Each mass is that of one parabolic band with as many holes and the same conductivity or Seebeck coefficient.", "The values without an axis are for grains of all orientations side by side. In so low a symmetry the axes are the conductivity's principal ones, which are found anew at each doping and temperature.", "While one sign of carrier conducts, the coefficient depends on how the relaxation time changes with energy, and not on its length. The second set of values has scattering in proportion to the density of states, which in doped crystals missed measurements by more, nearly always falling short, and sometimes had the wrong sign.", "Doping only moves the Fermi level in the static crystal's bands, which is crude at 10²¹ per cm³. Phonon drag and polarons are left out, and whether the crystal can be so doped or so heated isn't calculated.", "The remaining notes are on the crystal's structure and ground state.", "The gap in r²SCAN+rVV10 is typically 20 to 30% too narrow, by our tests."], "caution": "Some of these results are doubtful; see the notes after them.", "structure": {"cell": {"a": 5.554, "b": 5.603, "c": 6.878, "alpha": 113.34, "beta": 113.83, "gamma": 89.97}, "sites": [["Zn", "1a", 0, 0, 0], ["In", "1a", 0.5019, 0.4864, 0.0034], ["In", "1a", 0.7421, 0.2404, 0.5018], ["Se", "1a", 0.1322, 0.6447, 0.7328], ["Se", "1a", 0.9236, 0.8591, 0.2698], ["S", "1a", 0.3499, 0.3689, 0.2528], ["S", "1a", 0.6189, 0.0925, 0.7507]], "relaxed_in": "r²SCAN+rVV10", "starting_structure": "a calculated one from the Open Quantum Materials Database"}, "values": {"net_doping_per_cm3": [1e+18, 1e+19, 1e+20, 1e+21], "seebeck_coefficient_microvolt_per_K": {"300 K": [462, 271, 122, 54], "600 K": [597, 401, 223, 103], "900 K": [682, 484, 295, 142]}, "seebeck_coefficient_with_scattering_by_density_of_states_microvolt_per_K": {"300 K": [379, 190, 51, 17], "600 K": [494, 298, 124, 34], "900 K": [569, 372, 186, 57]}, "seebeck_coefficient_by_axis_microvolt_per_K": {"best conducting": {"300 K": [457, 265, 112, 46], "600 K": [579, 383, 204, 89], "900 K": [658, 461, 272, 126]}, "second": {"300 K": [473, 284, 140, 59], "600 K": [621, 425, 246, 111], "900 K": [703, 505, 314, 151]}, "third": {"300 K": [486, 297, 156, 71], "600 K": [653, 457, 276, 131], "900 K": [737, 540, 347, 173]}}, "conductivity_over_relaxation_time_1e18_per_ohm_m_s": {"300 K": [0.047, 0.46, 3.8, 27], "600 K": [0.036, 0.36, 3.3, 26], "900 K": [0.03, 0.3, 2.9, 24]}, "conductivity_over_relaxation_time_by_axis_1e18_per_ohm_m_s": {"best conducting": {"300 K": [0.1, 0.99, 7.8, 43], "600 K": [0.071, 0.7, 6.2, 41], "900 K": [0.054, 0.54, 5.1, 37]}, "second": {"300 K": [0.028, 0.28, 2.5, 24], "600 K": [0.025, 0.25, 2.4, 23], "900 K": [0.023, 0.23, 2.3, 22]}, "third": {"300 K": [0.012, 0.11, 1.1, 15], "600 K": [0.012, 0.12, 1.3, 15], "900 K": [0.014, 0.14, 1.4, 15]}}, "fermi_level_below_the_valence_band_top_eV": {"300 K": [-0.07, -0.01, 0.08, 0.26], "600 K": [-0.22, -0.1, 0.04, 0.24], "900 K": [-0.4, -0.22, -0.03, 0.21]}, "conductivity_mass_in_electron_masses": {"300 K": [0.59, 0.61, 0.75, 1.0], "600 K": [0.78, 0.79, 0.85, 1.1], "900 K": [0.93, 0.93, 0.97, 1.2]}, "seebeck_mass_in_electron_masses": {"300 K": [0.79, 0.81, 0.99, 1.8], "600 K": [1.1, 1.1, 1.3, 1.9], "900 K": [1.4, 1.4, 1.5, 1.9]}, "highest_power_factor_over_relaxation_time_1e10_W_per_m_K2_s": {"300 K": 8.1, "600 K": 28, "900 K": 50}, "doping_at_that_power_factor_per_cm3": {"300 K": 9e+20, "600 K": 1e+21, "900 K": 1e+21}, "seebeck_coefficient_at_that_power_factor_microvolt_per_K": {"300 K": 58, "600 K": 103, "900 K": 142}, "with_a_coefficient_of_at_least_100_microvolt_per_K": {"highest_power_factor_over_relaxation_time_1e10_W_per_m_K2_s": {"300 K": 6.0}, "doping_at_that_power_factor_per_cm3": {"300 K": 2e+20}, "seebeck_coefficient_at_that_power_factor_microvolt_per_K": {"300 K": 101}}, "gap_of_these_bands_eV": 2.13}, "ground_state": {"method": "r²SCAN+rVV10", "program": "dft", "energy_above_hull_meV_per_atom": 18, "magnetic_order": "none"}, "notes_on_the_results": {"notes": ["The bands are r²SCAN's, corrected by a fit to HSE06's own levels at 51 k-points. Near the edges the fit misses a point that is left out of it by about 2 meV, on average.", "The bands have a gap of 2.13 eV, against a gap of 1.66 eV in r²SCAN with spin–orbit coupling.", "Within 0.3 eV of their top, the valence bands have maxima at Γ (one valley) and at Γ (one valley, 0.15 eV lower).", "The highest power factor is sought among the dopings of 10¹⁷ to 10²¹ per cm³ that give the coefficient the carriers' own sign, and leave the Fermi level within 0.5 eV of the gap. At 600 and 900 K it is still rising at one of those limits. At 300 K its coefficient is under 100 μV/K in size, so the carriers' own conduction of heat would leave a poor thermoelectric."]}, "run_times": {"this_property": ["r²SCAN single point (7 atoms, 4×4×4 k-mesh): 13 s on 4 vCPUs (AMD EPYC).", "r²SCAN single point (7 atoms, 294 k-points): 16 s on 16 vCPUs (AMD EPYC).", "r²SCAN single point with band energies (7 atoms, 4×4×4 k-mesh, bands at 202 k-points): 14 s on 16 vCPUs (AMD EPYC).", "r²SCAN single point with band energies (7 atoms, 4×4×4 k-mesh, bands at 7 k-points): 12 s on 4 vCPUs (AMD EPYC).", "r²SCAN+SOC single point with band energies, 7 runs (7 atoms, 4×4×4 k-mesh): from 19 s (bands at 107 k-points) to 73 s (bands at 129 k-points) on 16 vCPUs, summing to 4.9 min.", "Gaussian-process model of a hybrid's correction to the bands, 3 runs: 3 to 4 s each on 4 vCPUs (AMD EPYC), summing to 10 s.", "HSE06+SOC single point with band energies, 2 runs (7 atoms, 36 k-points, light settings): 1.7 min (bands at 14 k-points) and 3.6 min (bands at 18 k-points) on 16 vCPUs.", "BoltzTraP2, band interpolation and Boltzmann transport (7 atoms, 10 bands, 536 irreducible k-points): 12 s on 4 vCPUs (AMD EPYC).", "BoltzTraP2, band interpolation and search for valleys (7 atoms, 10 bands, 536 irreducible k-points): 8 s on 4 vCPUs (AMD EPYC).", "Together these used 2.9 vCPU-hours."]}}